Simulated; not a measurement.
{"formula": "Fr2Pb2O3", "space_group": "I2_13", "property": "refractive index and optical absorption", "method": {"name": "r²SCAN+rVV10 by independent particles, moved to HSE06's gap, without excitons, local fields, phonons or spin–orbit coupling", "program": "dft", "known_error": "In our tests on 54 crystals with direct gaps over 1.2 eV, it missed the refractive index measured below the gap by 3% on average, while Abbe numbers were about a quarter too high, and absorption near the edge was often only half the measured."}, "notes": ["The onsets share the error of HSE06's gap. In our tests on 56 compounds of Tl, Pb or Bi, HSE06 without spin–orbit coupling missed the measured gap by 0.5 eV on average, and was usually too wide.", "The remaining notes are on the crystal's structure and ground state.", "Nearly all the compounds of Fr from which the hull is built are copies of like elements' compounds, so a missing competing phase is likelier than usual.", "The gap in r²SCAN+rVV10 is typically 20 to 30% too narrow, by our tests.", "With spin–orbit coupling a gap in r²SCAN+rVV10 is usually too narrow, so it needn't be nearer the real one than the gap without."], "caution": "Some of these results are doubtful; see the notes after them.", "values": {"refractive_index_at_long_wavelengths": 2.13, "electronic_permittivity": 4.56, "refractive_index_at_589_nm": 2.29, "abbe_number": null, "onset_of_direct_absorption_at_1_per_μm_eV": 2.51, "onset_above_band_gap_eV": 0.02, "onset_of_direct_absorption_at_10_per_μm_eV": 3.33, "direct_absorption_at_589_nm_per_μm": 0, "efficiency_of_an_ideal_solar_cell_0.5_μm_thick_by_direct_absorption_percent": 11.9}, "structure": {"cell": {"a": 9.141}, "sites": [["Fr", "8a", 0.0027, 0.0027, 0.0027], ["Pb", "8a", 0.2369, 0.2369, 0.2369], ["O", "12b", 0.2515, 0, 0.25]], "relaxed_in": "r²SCAN+rVV10", "starting_structure": "a guess, made by putting other elements into another crystal's structure, with its cell estimated from like compounds, by learned potentials and a fit to DFT's volumes"}, "ground_state": {"method": "r²SCAN+rVV10", "program": "dft", "energy_above_hull_meV_per_atom": 0, "magnetic_order": "none"}, "notes_on_the_results": {"notes": ["Every transition is moved up by 0.47 eV, which makes the least direct gap 2.50 eV, as in HSE06. That is also its band gap.", "The transition across r²SCAN+rVV10's least direct gap, at H, is allowed: its Kane energy 2|p|²/m is 4.40 eV, as a mean over polarisations. That is summed over the 3 transitions within about 0.03 eV of the lowest.", "Up to 9 eV, the mean ε₂, smoothed by 0.1 eV, has peaks of 4.9 at 4.3 eV and 4.4 at 5.7 eV.", "The index rises by 0.2163 from 656 to 486 nm, for an Abbe number of 6.0, which doesn't count, since the crystal absorbs at or near those wavelengths.", "Sunlight (AM1.5G) offers 6.3 mA/cm² above the band gap of 2.50 eV, of which a film 500 nm thick on a mirror, with no reflection at its front, absorbs 5.9. With only the radiative loss of a perfect absorber with that gap, a film's efficiency would be 11.9%.", "Spin–orbit coupling, which is left out, narrows the least direct gap by 0.62 eV, and may move the onsets by as much. The absorption at 589 nm could then be much stronger. A solar cell's efficiency could be far from this one."]}, "run_times": {"this_property": ["HSE06 single point with band energies (14 atoms, 3×3×3 k-mesh, bands at 2 k-points): 40 s on 32 vCPUs (Intel Xeon).", "r²SCAN+rVV10 single point with independent-particle optics, 2 runs (14 atoms, 4×4×4 k-mesh): 60 s (1 k-point for the optics, 26 empty bands) and 6.3 min (69 empty bands, k·p interpolation between the k-points) on 4 vCPUs (Intel Xeon).", "Together these used 50 vCPU-minutes."]}}